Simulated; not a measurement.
{"formula": "Ti2Ta2Co", "space_group": "I4/mmm", "property": "electric field gradients and quadrupole couplings", "method": {"name": "r²SCAN", "program": "dft", "known_error": "In our tests on 74 crystals, none a known magnet or with a U, 83 quadrupole couplings lay typically 10% from the measured ones, but small ones can be far off, and in four salts with nearly degenerate d orbitals Fe's Mössbauer splittings were mostly 1.6 to 3 times too large."}, "notes": ["The gradients are for atoms at rest. Vzz is the tensor's principal value of largest size. A coupling is the size of eQVzz/h, for the isotope's tabulated quadrupole moment Q (Stone, IAEA, INDC(NDS)-0833, 2021).", "Spin–orbit coupling is left out, which can move the gradients at and beside Ta. In our tests it moved some heavy elements' by next to nothing, and Bi's in Bi₂Se₃ by over half.", "The gradients are those of the magnetic state, whose order, uneven filling of the orbitals or slight distortion can give a site a gradient or an asymmetry that the structure's symmetry forbids. Where it makes a site's atoms differ, the largest is given. An NQR line leaves out the hyperfine field of that order, which would split it.", "The remaining notes are on the crystal's structure and ground state.", "r²SCAN puts the magnetic metals Cr, Fe and Co too low in energy beside many of their compounds, so one that has been made can seem unstable, most of all where that element is among its competing phases.", "r²SCAN can give a metal moments that are too large, or that the real one lacks, and can choose the wrong order."], "caution": "Some of these results are doubtful; see the notes after them.", "structure": {"cell": {"a": 3.123, "c": 16.386}, "sites": [["Ti", "4e", 0, 0, 0.4109], ["Ta", "4e", 0, 0, 0.1961], ["Co", "2a", 0, 0, 0]], "relaxed_in": "r²SCAN", "starting_structure": "a guess, made by putting other elements into a known structure and scaling its cell"}, "values": {"sites": {"Ti": {"Vzz_1e21_V_per_m2": 1.58, "asymmetry": 0.0, "isotope": "49Ti", "quadrupole_coupling_size_MHz": 9.43, "highest_NQR_line_MHz": 2.02}, "Ta": {"Vzz_1e21_V_per_m2": 10.0, "asymmetry": 0.0, "isotope": "181Ta", "quadrupole_coupling_size_MHz": 768, "highest_NQR_line_MHz": 165}, "Co": {"Vzz_1e21_V_per_m2": -4.1, "asymmetry": 0.0, "Vzz_axis": "along c", "isotope": "59Co", "quadrupole_coupling_size_MHz": 41.6, "highest_NQR_line_MHz": 8.92}}}, "ground_state": {"method": "r²SCAN", "program": "dft", "energy_above_hull_meV_per_atom": 82, "magnetic_order": "antiferromagnetic"}, "notes_on_the_results": {"notes": ["By Löwdin's projections, Co's d orbitals hold 7.80 electrons, and dxy + dx²−y² − (dxz + dyz)/2 − dz² is −0.03, with z along the axis of Vzz. These counts move charge from anions to cations, so they compare only between sites with like neighbours, and to about 0.03 electron. A positive imbalance makes Vzz more positive, but uneven p orbitals, which aren't counted, often outweigh it.", "At Ti and Ta, a coarser mesh of k-points may change the gradient by up to a quarter, or by 0.04 × 10²¹ V/m² where it is small."]}, "run_times": {"this_property": ["r²SCAN single point with electric field gradients, 2 runs (10 atoms, spin-polarised): 29 s (1,200 k-points) and 55 s (2,646 k-points) on 16 vCPUs (AMD EPYC).", "r²SCAN single point (10 atoms, 512 k-points, spin-polarised): 43 s on 4 vCPUs (AMD EPYC).", "Together these used 25 vCPU-minutes."]}}